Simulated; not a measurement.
{"formula": "B2CS", "space_group": "I-42d", "property": "Seebeck coefficient against doping and temperature", "of": {"carriers": "holes"}, "method": {"name": "Boltzmann equation at a constant relaxation time, on HSE06's bands with spin–orbit coupling, as our own script fitted them to its levels and r²SCAN's", "program": "The DFT code and BoltzTraP2 26.3.1", "known_error": "In our only tests with gaps over 1 eV in r²SCAN, on three oxides and TiCoSb, whose gaps reach 2.2 eV, it fell short of all 14 measured coefficients, typically by a third."}, "notes": ["BoltzTraP2 interpolated the bands from 285 k-points that symmetry leaves distinct, and misses further points near the edges by about 2 meV.", "Each mass is that of one parabolic band with as many holes and the same conductivity or Seebeck coefficient.", "The values without an axis are for grains of all orientations side by side.", "While one sign of carrier conducts, the coefficient depends on how the relaxation time changes with energy, and not on its length. The second set of values has scattering in proportion to the density of states, which in doped crystals missed measurements by more, nearly always falling short, and sometimes had the wrong sign.", "Doping only moves the Fermi level in the static crystal's bands, which is crude at 10²¹ per cm³. Phonon drag and polarons are left out, and whether the crystal can be so doped or so heated isn't calculated.", "The remaining notes are on the crystal's structure and ground state.", "The gap in r²SCAN is typically 20 to 30% too narrow, by our tests."], "caution": "Some of these results are doubtful; see the notes after them.", "structure": {"cell": {"a": 4.149, "c": 8.201}, "sites": [["B", "8d", 0.1853, 0.25, 0.125], ["C", "4a", 0, 0, 0], ["S", "4b", 0, 0, 0.5]], "relaxed_in": "r²SCAN", "starting_structure": "a calculated one from the Alexandria database"}, "values": {"net_doping_per_cm3": [1e+18, 1e+19, 1e+20, 1e+21], "seebeck_coefficient_microvolt_per_K": {"300 K": [467, 274, 109, 36], "600 K": [567, 370, 186, 70], "900 K": [630, 432, 243, 102]}, "seebeck_coefficient_with_scattering_by_density_of_states_microvolt_per_K": {"300 K": [383, 203, 68, 16], "600 K": [496, 301, 127, 33], "900 K": [557, 360, 175, 52]}, "seebeck_coefficient_by_axis_microvolt_per_K": {"a": {"300 K": [471, 278, 112, 36], "600 K": [571, 374, 190, 71], "900 K": [634, 436, 246, 102]}, "c": {"300 K": [460, 268, 104, 35], "600 K": [558, 362, 179, 69], "900 K": [621, 424, 235, 100]}}, "conductivity_over_relaxation_time_1e18_per_ohm_m_s": {"300 K": [0.07, 0.7, 6.8, 55], "600 K": [0.067, 0.66, 6.4, 55], "900 K": [0.063, 0.63, 6.1, 54]}, "conductivity_over_relaxation_time_by_axis_1e18_per_ohm_m_s": {"a": {"300 K": [0.067, 0.67, 6.7, 58], "600 K": [0.066, 0.66, 6.5, 57], "900 K": [0.063, 0.63, 6.2, 57]}, "c": {"300 K": [0.077, 0.76, 7.0, 50], "600 K": [0.069, 0.68, 6.4, 50], "900 K": [0.062, 0.62, 5.9, 50]}}, "fermi_level_below_the_valence_band_top_eV": {"300 K": [-0.06, 0.0, 0.1, 0.36], "600 K": [-0.2, -0.07, 0.07, 0.35], "900 K": [-0.35, -0.17, 0.02, 0.34]}, "conductivity_mass_in_electron_masses": {"300 K": [0.4, 0.4, 0.41, 0.51], "600 K": [0.42, 0.42, 0.44, 0.51], "900 K": [0.45, 0.45, 0.46, 0.52]}, "seebeck_mass_in_electron_masses": {"300 K": [0.82, 0.83, 0.86, 1.2], "600 K": [0.88, 0.89, 0.92, 1.2], "900 K": [0.96, 0.96, 0.99, 1.2]}, "highest_power_factor_over_relaxation_time_1e10_W_per_m_K2_s": {"300 K": 8.3, "600 K": 27, "900 K": 56}, "doping_at_that_power_factor_per_cm3": {"300 K": 7e+19, "600 K": 1e+21, "900 K": 1e+21}, "seebeck_coefficient_at_that_power_factor_microvolt_per_K": {"300 K": 132, "600 K": 70, "900 K": 102}, "with_a_coefficient_of_at_least_100_microvolt_per_K": {"highest_power_factor_over_relaxation_time_1e10_W_per_m_K2_s": {"600 K": 26}, "doping_at_that_power_factor_per_cm3": {"600 K": 4e+20}, "seebeck_coefficient_at_that_power_factor_microvolt_per_K": {"600 K": 101}}, "gap_of_these_bands_eV": 2.2}, "ground_state": {"method": "r²SCAN", "program": "dft", "energy_above_hull_meV_per_atom": 75, "magnetic_order": "none"}, "notes_on_the_results": {"notes": ["The bands are r²SCAN's, corrected by a fit to HSE06's own levels at 60 k-points. Near the edges the fit misses a point that is left out of it by about 1 meV, on average.", "The bands have a gap of 2.20 eV, against a gap of 1.61 eV in r²SCAN with spin–orbit coupling.", "Within 0.3 eV of their top, the valence bands have maxima at Γ (one valley) and at Γ (one valley, 0.03 eV lower).", "The highest power factor is sought among the dopings of 10¹⁷ to 10²¹ per cm³ that give the coefficient the carriers' own sign, and leave the Fermi level within 0.5 eV of the gap. At 600 and 900 K it is still rising at one of those limits. At 600 K its coefficient is under 100 μV/K in size, so the carriers' own conduction of heat would leave a poor thermoelectric."]}, "run_times": {"this_property": ["r²SCAN+SOC single point with band energies, 3 runs (8 atoms, 128 k-points): from 7 s (bands at 66 k-points) to 9 s (bands at 147 k-points) on 16 vCPUs (Intel Xeon), summing to 25 s.", "r²SCAN+SOC single point with band energies, 2 runs (8 atoms, 128 k-points): 12 s (bands at 6 k-points) and 14 s (bands at 12 k-points) on 4 vCPUs (Intel Xeon).", "Gaussian-process model of a hybrid's correction to the bands, 3 runs: 1 to 2 s each on 4 vCPUs (AMD EPYC), summing to 5 s.", "HSE06+SOC single point with band energies, 2 runs (8 atoms, 75 k-points, light settings): 32 s (bands at 20 k-points) and 57 s (bands at 28 k-points) on 16 vCPUs (Intel Xeon).", "BoltzTraP2, band interpolation and Boltzmann transport (8 atoms, 10 bands, 285 irreducible k-points): 21 s on 4 vCPUs (AMD EPYC).", "BoltzTraP2, band interpolation and search for valleys (8 atoms, 10 bands, 285 irreducible k-points): 22 s on 4 vCPUs (AMD EPYC).", "Together these used 35 vCPU-minutes."]}}